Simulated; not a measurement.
{"formula": "KMgMnBr6", "space_group": "P-31c", "property": "band gap", "method": {"name": "HSE06, without phonons or spin–orbit coupling", "program": "The DFT code, with its own PAW data", "known_error": "We have no test on such magnets, and in our tests on 44 magnetic insulators of 3d metals HSE06 missed the measured gap by 0.7 eV on average."}, "notes": ["HSE06 can hold up moments and open a false gap in a compound that is really a metal, as many with one d electron or a mixed valence are.", "The remaining notes are on the crystal's structure and ground state.", "r²SCAN+U+rVV10 can choose the wrong magnetic order, or give one to a crystal that really has none."], "caution": "The crystal's structure or ground state is in some doubt; see the notes after the results.", "values": {"band_gap_eV": 0.52, "gap_type": null, "least_direct_gap_eV": null, "sizes_of_the_largest_moments_within_atomic_spheres_μB": {"Mn": 4.19, "Br": 0.13}}, "structure": {"cell": {"a": 6.771, "c": 14.011}, "sites": [["K", "2b", 0, 0, 0], ["Mg", "2c", "1/3", "2/3", 0.25], ["Mn", "2d", "2/3", "1/3", 0.25], ["Br", "12i", 0.0066, 0.3776, 0.6413]], "relaxed_in": "r²SCAN+U+rVV10 (U = 1.7 eV on Mn)", "starting_structure": "a calculated one from the Alexandria database"}, "ground_state": {"method": "r²SCAN+U+rVV10", "program": "dft", "energy_above_hull_meV_per_atom": 77, "band_gap_eV": 0.0, "magnetic_order": "ferromagnetic", "kind_of_order_is_decided_in_this_method": false}, "notes_on_the_results": {"notes": ["By itself the majority spin has a gap of 0.52 eV, and the minority spin one of 4.56.", "The band edges were sought over the whole zone, but the least direct gap wasn't.", "HSE06's state is the lowest that the DFT code found in a search among other orbitals, spin states and valences, in the ground state's cell and magnetic order.", "It lies 12 meV per atom below the state that HSE06 reaches without a search, which has no gap.", "Its electrons have less symmetry than the structure, which wasn't relaxed in that state.", "A distortion would probably widen the gap.", "The DFT code warns that a still lower state of the electrons may exist.", "The search can miss a lower state, and doesn't try orders of the charges or orbitals that need a larger cell.", "The gap is from a k-mesh of 32 points, and changes by under 1% on one of 108.", "The structure was relaxed as a metal's, since r²SCAN+U+rVV10 leaves it no gap.", "The remaining notes are on the crystal's structure and ground state.", "The magnetic order is undecided, since the lowest states are too close to rank with confidence.", "The Mn ions lie on a symmetry axis and, by a rough count from the net moment, may have their d level partly filled. Uniform strains that split it led to no clearly lower state, but no run started from a Jahn–Teller distortion that alternates from ion to ion. So r²SCAN+U+rVV10 could have missed a gap that needs such a distortion, or an order of the orbitals or charges.", "The crystal comes out as a metal with its U, which suits insulators: a U favours moments, and an order of charges or orbitals that would open a gap can be missed."]}, "run_times": {"this_property": ["HSE06 single point (18 atoms, 32 k-points, spin-polarised): 1.7 min on 16 vCPUs (Intel Xeon).", "HSE06 search for a lower state of the electrons (18 atoms, 32 k-points, spin-polarised): 37 min on 16 vCPUs (Intel Xeon).", "HSE06 single point with a search for the band edges (18 atoms, 32 k-points, spin-polarised): 77 s on 16 vCPUs (Intel Xeon).", "HSE06 single point with a search for the band edges, on a denser k-mesh (18 atoms, 108 k-points, spin-polarised): 3.4 min on 16 vCPUs (Intel Xeon).", "Together these used 12 vCPU-hours."]}}